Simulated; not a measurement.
{"formula": "C4H11ClSi", "space_group": "Pna2_1", "property": "Bader charges", "method": {"name": "r²SCAN+rVV10, with Bader's analysis of the density", "program": "our DFT code", "known_error": "In our tests on over 100 crystals, our DFT code's and VASP's mean charges of an element differed by 0.01 e in the median, and by about 0.3 e at most, in perchlorates, where our DFT code's match a calculation with all the electrons."}, "notes": ["Sites are numbered by element in the order of the structure's list, and are given only where an element's atoms differ by 0.05 e or more.", "A Bader charge is not an oxidation state: in a salt it's usually smaller, and in an alloy it also counts how the atoms share the space.", "Our own script averages the atoms' charges, and gives any maximum of the density on a bond between two like atoms of a non-metal or metalloid to those atoms.", "The remaining notes are on the crystal's structure and ground state.", "In a crystal of molecules, the gap in r²SCAN+rVV10 was typically 35 to 45% narrower than by G₀W₀ in our tests."], "values": {"mean_charges_e": {"Si": 2.93, "C": -0.75, "H": 0.03, "Cl": -0.33}, "charges_of_unlike_sites_e": {"C1": -0.57, "C2": -0.79, "C3": -0.81, "C4": -0.8, "H1": 0.07, "H2": 0.03, "H3": 0.07, "H4": 0.04, "H5": 0.02, "H6": 0.03, "H7": 0.02, "H8": 0.03, "H9": 0.02, "H10": 0.02, "H11": 0.03}, "mean_basin_volumes_Å3": {"Si": 4.5, "C": 14.1, "H": 7.2, "Cl": 31.4}}, "structure": {"cell": {"a": 13.587, "b": 6.199, "c": 8.175}, "sites": [["Si", "4a", 0.1462, 0.1628, -0.0019], ["C", "4a", 0.0525, 0.2925, 0.1383], ["C", "4a", 0.1013, 0.2251, 0.7871], ["C", "4a", 0.15, 0.867, 0.0392], ["C", "4a", 0.2296, 0.7812, 0.5347], ["H", "4a", 0.0185, 0.7898, 0.6333], ["H", "4a", 0.0253, 0.1715, 0.7704], ["H", "4a", 0.0405, 0.4622, 0.1096], ["H", "4a", 0.08, 0.7909, 0.0084], ["H", "4a", 0.1037, 0.399, 0.7646], ["H", "4a", 0.1464, 0.1466, 0.694], ["H", "4a", 0.1665, 0.834, 0.1678], ["H", "4a", 0.1745, 0.6938, 0.4631], ["H", "4a", 0.2078, 0.7921, 0.9656], ["H", "4a", 0.2092, 0.7679, 0.6636], ["H", "4a", 0.2262, 0.9509, 0.4996], ["Cl", "4a", 0.0916, 0.2834, 0.35]], "relaxed_in": "r²SCAN+rVV10", "starting_structure": "a measured one from the Crystallography Open Database"}, "ground_state": {"method": "r²SCAN+rVV10", "program": "our DFT code", "energy_above_hull_meV_per_atom": 101, "magnetic_order": "none"}, "notes_on_the_results": {"notes": ["The remaining notes are on the crystal's structure and ground state.", "Its volume ends 7% smaller than in the measured structure from which it began. The calculation leaves out thermal and zero-point expansion."]}, "run_times": {"this_property": ["Our DFT code, r²SCAN+rVV10 single point with Bader charges (68 atoms, 60 k-points): 36 s on 16 vCPUs (AMD EPYC)."]}}